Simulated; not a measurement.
{"formula": "CuTaO3", "space_group": "R-3", "property": "Seebeck coefficient against doping and temperature", "of": {"carriers": "holes"}, "method": {"name": "Boltzmann equation at a constant relaxation time, on HSE06's bands with spin–orbit coupling, as our own script fitted them to its levels and r²SCAN's", "program": "The DFT code and BoltzTraP2 26.3.1", "known_error": "In our only tests with gaps over 1 eV in r²SCAN, on three oxides and TiCoSb, whose gaps reach 2.2 eV, it fell short of all 14 measured coefficients, typically by a third."}, "notes": ["BoltzTraP2 interpolated the bands from 259 k-points that symmetry leaves distinct, and misses further points near the edges by about 1 meV.", "Each mass is that of one parabolic band with as many holes and the same conductivity or Seebeck coefficient.", "The values without an axis are for grains of all orientations side by side.", "While one sign of carrier conducts, the coefficient depends on how the relaxation time changes with energy, and not on its length. The second set of values has scattering in proportion to the density of states, which in doped crystals missed measurements by more, nearly always falling short, and sometimes had the wrong sign.", "Doping only moves the Fermi level in the static crystal's bands, which is crude at 10²¹ per cm³. Phonon drag and polarons are left out, and whether the crystal can be so doped or so heated isn't calculated.", "The remaining notes are on the crystal's structure and ground state.", "r²SCAN binds monovalent Cu in oxides too weakly against divalent Cu and the metal, by about 0.1 eV for each Cu atom in our test against measurement. So it makes Cu₂O unstable against CuO and Cu, though the real one is stable.", "r²SCAN puts Cu's and Ag's filled d levels too high, so such a compound's gap is typically 0.8 to 1.5 eV too narrow, and can close."], "caution": "Some of these results are doubtful; see the notes after them.", "structure": {"cell": {"a": 5.281, "c": 14.358}, "sites": [["Cu", "6c", 0, 0, 0.12], ["Ta", "6c", 0, 0, 0.3475], ["O", "18f", 0.012, 0.3749, 0.9242]], "relaxed_in": "r²SCAN", "starting_structure": "a calculated one from the Open Quantum Materials Database"}, "values": {"net_doping_per_cm3": [1e+18, 1e+19, 1e+20, 1e+21], "seebeck_coefficient_microvolt_per_K": {"300 K": [849, 651, 452, 253], "600 K": [893, 695, 496, 298], "900 K": [920, 722, 523, 324]}, "seebeck_coefficient_with_scattering_by_density_of_states_microvolt_per_K": {"300 K": [846, 648, 450, 256], "600 K": [891, 693, 494, 295], "900 K": [917, 718, 520, 321]}, "seebeck_coefficient_by_axis_microvolt_per_K": {"a": {"300 K": [846, 648, 450, 250], "600 K": [886, 687, 489, 290], "900 K": [913, 715, 516, 317]}, "c": {"300 K": [869, 670, 473, 279], "600 K": [931, 732, 534, 336], "900 K": [948, 750, 552, 352]}}, "conductivity_over_relaxation_time_1e18_per_ohm_m_s": {"300 K": [0.0026, 0.026, 0.26, 2.5], "600 K": [0.0019, 0.019, 0.19, 1.8], "900 K": [0.0014, 0.014, 0.14, 1.4]}, "conductivity_over_relaxation_time_by_axis_1e18_per_ohm_m_s": {"a": {"300 K": [0.0034, 0.034, 0.34, 3.3], "600 K": [0.0023, 0.023, 0.23, 2.2], "900 K": [0.0017, 0.017, 0.17, 1.7]}, "c": {"300 K": [0.001, 0.01, 0.1, 0.97], "600 K": [0.00094, 0.0094, 0.094, 0.94], "900 K": [0.00085, 0.0085, 0.085, 0.84]}}, "fermi_level_below_the_valence_band_top_eV": {"300 K": [-0.21, -0.15, -0.09, -0.03], "600 K": [-0.46, -0.34, -0.22, -0.1], "900 K": [-0.72, -0.54, -0.36, -0.18]}, "conductivity_mass_in_electron_masses": {"300 K": [11, 11, 11, 11], "600 K": [15, 15, 15, 16], "900 K": [20, 20, 20, 20]}, "seebeck_mass_in_electron_masses": {"300 K": [16, 16, 16, 15], "600 K": [11, 11, 11, 11], "900 K": [9.1, 9.1, 9.0, 8.9]}, "highest_power_factor_over_relaxation_time_1e10_W_per_m_K2_s": {"300 K": 16, "600 K": 16, "900 K": 15}, "doping_at_that_power_factor_per_cm3": {"300 K": 1e+21, "600 K": 1e+21, "900 K": 1e+21}, "seebeck_coefficient_at_that_power_factor_microvolt_per_K": {"300 K": 253, "600 K": 298, "900 K": 324}, "gap_of_these_bands_eV": 2.93}, "ground_state": {"method": "r²SCAN", "program": "dft", "energy_above_hull_meV_per_atom": 146, "magnetic_order": "none"}, "notes_on_the_results": {"notes": ["The holes are so heavy that they may hop rather than move in bands, which the calculation assumes.", "The bands are r²SCAN's, corrected by a fit to HSE06's own levels at 40 k-points. Near the edges the fit misses a point that is left out of it by about 3 meV, on average.", "The bands have a gap of 2.93 eV, against a gap of 1.63 eV in r²SCAN with spin–orbit coupling.", "Within 0.3 eV of their top, the valence bands have maxima at a point near k = (0.15, 0.36, 0.44) (6 valleys), at Γ (one valley, 0.03 eV lower), at a point near k = (0, 0, 0.5) (2 valleys, 0.11 eV lower), at the zone-boundary point k = (0.5, 0, 0.5) (3 valleys, 0.13 eV lower) and further off at other points. Here k is in the reciprocal axes of the conventional cell. Valleys with a barrier of under 15 meV between them count as one.", "The highest power factor is sought among the dopings of 10¹⁷ to 10²¹ per cm³ that give the coefficient the carriers' own sign, and leave the Fermi level within 0.5 eV of the gap. At 300, 600 and 900 K it is still rising at one of those limits.", "The remaining notes are on the crystal's structure and ground state.", "Another structure of this formula, one from the Materials Project in space group C2/m, lies 104 meV per atom below the crystal."]}, "run_times": {"this_property": ["r²SCAN+SOC single point with band energies, 5 runs (10 atoms, 98 k-points): from 7 s (bands at 10 k-points) to 20 s (bands at 111 k-points) on 16 vCPUs (Intel Xeon), summing to 64 s.", "Gaussian-process model of a hybrid's correction to the bands, 3 runs: 2 s each on 4 vCPUs (Intel Xeon), summing to 6 s.", "HSE06+SOC single point with band energies, 2 runs (10 atoms, 50 k-points, light settings): 99 s (bands at 18 k-points) and 2.2 min (bands at 12 k-points) on 16 vCPUs (Intel Xeon).", "BoltzTraP2, band interpolation and Boltzmann transport (10 atoms, 14 bands, 259 irreducible k-points): 10 s on 4 vCPUs (Intel Xeon).", "BoltzTraP2, band interpolation and search for valleys (10 atoms, 14 bands, 259 irreducible k-points): 2 s on 4 vCPUs (Intel Xeon).", "Together these used 80 vCPU-minutes."]}}